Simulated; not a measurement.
{"material": "Gd on InGaP₂(110)", "family": "semiconductors under one contact", "design": {"semiconductor": "InGaP2", "face": "(110)", "contact": "Gd"}, "name": "Gd on InGaP₂(110)", "semiconductor": "InGaP2", "semiconductor_face": "(110)", "contact": "Gd", "contact_structure": "hcp", "contact_space_group": "P6_3/mmc", "spin": "none, so any magnetic order is left out", "terminating_element": null, "segregated_element": null, "method": "Periodic cells of alternating semiconductor and contact, each with two interfaces and its own orientation of the contact, which takes the strain. The learned potential PET-MAD chose each cell's endings and arrangement. Our DFT code then relaxed all but the semiconductor's middle in r²SCAN (PAW, 480 eV). A barrier joins r²SCAN's Fermi level to the bulk's HSE06 band edges through the electrostatic potential in that middle, with spin–orbit coupling in the valence edge. It and the interface energy are means of the cell's two interfaces. The interface energy is against the bulk semiconductor and the strained contact, whose strain energy is the learned potential's, at the chemical potentials given, which are in the middle of any range that is left free, and against the pure element for any added atoms. That with no reservoir has each cell at the potentials that favour it least, of those that the two crystals allow with the difference between the two mixed elements held as given. A relaxation has settled once its forces are under 0.12 eV/Å and the next step promises under 0.03 eV, or once they are under 0.35 eV/Å and two steps have gained under 0.03 eV.", "check_against_measurements": {"summary": "The calculated electron barriers were compared with 84 published values, for cleanly laid metals and a few silicides on 16 semiconductors, and their difference between two semiconductors under one contact was 0.42 eV off (root mean square), or 0.38 eV without two partly finished cases. Diamond, SiC, GaN and ZnO were then set aside, as their barriers had been 0.6 to 1.2 eV off in separate checks of changing the contact, and on the other eleven it was 0.30 eV off, against 0.58 eV for predicting none, with barriers that were 0.16 eV too low on average, and nearly 0.4 eV on ZnS, ZnTe and CdTe. The difference between two contacts on one III–V crystal was worse than predicting none, and so was that between two nitrides or other such compounds on Si or Ge. On Ge, counting a later comparison, six of the seven contacts that were calculated under 0.35 eV measure 0.49 to 0.60. The ordered alloys, InAs, GaSb, AlSb, AlP, BP, BAs, BeTe, CdSe, the polar faces of CdS, compound contacts on any of these but Si and Ge, hole barriers, interface energies and the effect of changing the face are unchecked.", "properties": {"electron barrier": {"bar": "missed, with an error in a change of 0.42 eV, against a bar of 0.40 and 1.50 for predicting no change, once two partly finished cases are counted", "least_change_taken_as_resolved": "0.45 eV"}}, "failed": {"a barrier's change between two contacts on one III–V crystal": "an error in a change of 0.22 eV, against a bar of 0.40 and 0.17 for predicting no change", "a barrier's change between two nitrides or other such compounds on Si or Ge": "an error in a change of 0.36 eV, against a bar of 0.40 and 0.26 for predicting no change"}}, "known_limit": "Where our DFT code holds a lanthanide's 4f shell in the core, it uses pslibrary's PAW files with an added f projector. That projector was set by agreement with VASP, so a repeat in VASP isn't wholly independent.", "notes": ["the 4f electrons of Gd are held in the core, as for a trivalent atom", "every interface is clean and at 0 K; the search lets the outer 3 to 4 Å of each crystal mix, which for a reactive metal can take up most or all of the contact, as that may be only 11 Å thick", "the search is short and can miss the lowest arrangement, and the barriers have no image lowering or band bending", "the k-mesh is shifted to leave out the zone's centre, so states at a band's very edge aren't sampled; a negative barrier means that the Fermi level lies in the band, and its size is rough", "VASP supplied the band edges' small steps from the k-mesh to the true extrema, and the spin–orbit shift", "the learned potential was given Y in place of Gd", "the two mixed elements' chemical potentials differ as the energies of formation of InP and GaP do, or as nearly as the contact allows", "InGaP₂ is an ordered crystal, which stands for the alloy with equal parts"], "caution": "Some of these results are doubtful; see the notes after them.", "electron_barrier_eV": 0.84, "hole_barrier_eV": 0.89, "hse06_band_gap_eV": 1.73, "interface_energy_J_per_m2": -3.4, "interface_energy_with_no_reservoir_J_per_m2": -3.28, "values_are": "means over the cells", "cells_without_a_result": 0, "barrier_standard_error_eV": 0.17, "barrier_standard_error_is": "from the difference between a cell's two interfaces", "chemical_potentials_against_the_elements_eV": {"In": -0.35, "Ga": -0.64, "P": -0.35, "Gd": 0.0}, "cells": [{"contact_face": "(0001)", "contact_strains_percent": [3.2, -5.0], "area_angstrom2": 114.3, "formula": "Ga37Gd50In35P77", "electron_barrier_eV": 0.84, "hole_barrier_eV": 0.89, "interface_energy_J_per_m2": -3.4, "rough_electron_barriers_at_the_semiconductors_upper_and_lower_faces_from_the_field_in_its_middle_eV": [0.67, 1.01], "k_mesh": [4, 2, 1], "largest_force_eV_per_angstrom": 0.094, "relaxation_settled": true, "thickest_mixed_layer_angstrom": 9.0, "contact_atoms": 50, "contact_atoms_over_3.6_angstrom_from_the_semiconductors": 4, "structure_from_the_learned_potential": {"lattice_angstrom": [[-8.004, 5.714, 0.0], [-4.002, -11.427, 0.0], [2.192, 4.28, 42.89]], "species": ["Gd", "Gd", "Gd", "Gd", "Gd", "Gd", "Gd", "Gd", "Gd", "Gd", "P", "P", "Ga", "P", "P", "P", "P", "Ga", "Gd", "Gd", "Gd", "Gd", "Gd", "Gd", "Gd", "Ga", "P", "P", "P", "Ga", "Ga", "P", "Gd", "In", "Gd", "Gd", "In", "P", "In", "In", "In", "P", "P", "P", "P", "P", "P", "Ga", "Ga", "Ga", "Ga", "Ga", "In", "In", "In", "In", "In", "P", "P", "P", "P", "P", "Ga", "P", "Ga", "P", "Ga", "P", "Ga", "P", "Ga", "P", "P", "In", "P", "In", "P", "In", "P", "In", "P", "In", "Ga", "P", "Ga", "P", "Ga", "P", "Ga", "P", "Ga", "P", "P", "In", "P", "In", "P", "In", "P", "In", "P", "In", "Ga", "P", "Ga", "P", "Ga", "P", "Ga", "P", "Ga", "P", "P", "In", "P", "In", "P", "In", "P", "In", "P", "In", "Ga", "P", "Ga", "P", "Ga", "P", "Ga", "P", "Ga", "P", "P", "P", "P", "P", "P", "In", "In", "In", "In", "In", "Ga", "Ga", "Ga", "P", "Ga", "P", "Gd", "P", "Ga", "P", "P", "Gd", "In", "In", "Ga", "P", "In", "Gd", "Gd", "Gd", "In", "P", "P", "Gd", "Gd", "Gd", "Gd", "P", "Gd", "P", "Gd", "Ga", "Gd", "P", "P", "P", "P", "Gd", "Gd", "Gd", "Gd", "Gd", "Gd", "Gd", "Gd", "In", "P", "Gd", "Gd", "Gd", "Gd", "Gd", "Gd", "Gd", "Gd", "Gd", "Gd"], "cartesian_positions_angstrom": [[-9.336, -3.744, -19.384], [-8.131, 5.555, -19.272], [-4.945, -8.118, -19.831], [-5.541, -4.604, -19.027], [-8.167, -6.986, -19.311], [-7.269, 2.001, -18.901], [-3.731, 1.048, -18.643], [-6.464, -1.331, -18.424], [-2.237, -6.12, -18.459], [-2.708, -2.492, -18.393], [-10.02, -5.728, -17.536], [-8.716, -2.278, -17.24], [-5.067, -6.862, -17.3], [-1.84, -0.085, -16.993], [-5.075, -2.972, -16.831], [-9.337, 1.562, -16.759], [-5.928, 0.712, -16.598], [-5.006, 3.035, -16.806], [-11.145, -3.445, -16.301], [-7.74, -4.762, -16.056], [-7.833, 3.906, -15.976], [-3.968, -0.804, -15.326], [-3.864, -4.84, -15.307], [-8.202, -0.518, -15.161], [-6.463, -8.126, -15.104], [-1.038, 0.551, -14.637], [-5.264, 4.081, -14.605], [-9.068, -3.238, -14.13], [-6.13, -5.698, -13.857], [-2.818, -7.304, -13.995], [-1.321, -1.773, -13.402], [-3.727, -2.773, -13.392], [-10.455, -5.284, -12.87], [-1.742, -4.578, -12.77], [-6.601, -3.307, -12.668], [-6.364, 2.192, -12.688], [-2.775, 1.465, -12.542], [-7.107, -0.555, -12.458], [-7.729, -7.163, -12.193], [-4.588, -7.404, -12.056], [-4.551, -0.852, -11.899], [-7.921, 4.122, -11.568], [-10.081, -4.328, -10.214], [-2.004, -4.621, -10.199], [-6.047, -4.335, -10.132], [-1.986, 1.242, -10.031], [-5.888, 1.457, -9.997], [-7.826, 0.056, -10.008], [-8.086, -5.592, -9.922], [-4.126, -5.79, -9.937], [-8.0, 5.677, -9.826], [-3.988, 0.064, -9.57], [-1.967, -2.969, -8.147], [-10.005, -2.875, -8.091], [-6.037, -2.905, -8.04], [-6.016, -8.562, -8.046], [-5.995, 2.907, -7.976], [-7.987, -1.316, -8.049], [-8.002, -6.98, -8.005], [-4.011, -7.039, -7.954], [-8.03, 4.364, -7.902], [-3.981, -1.444, -7.847], [-8.004, -5.714, -6.003], [-6.003, 1.308, -6.003], [-8.004, 0.0, -6.003], [-10.005, -4.406, -6.003], [-4.002, -5.714, -6.003], [-2.001, 1.308, -6.003], [-4.002, 0.0, -6.003], [-6.003, -4.406, -6.003], [0.0, 0.0, -6.003], [-2.001, -4.406, -6.003], [-8.004, -7.021, -4.002], [-6.003, 2.857, -4.002], [-8.004, -1.308, -4.002], [-10.005, -2.857, -4.002], [-4.002, -7.021, -4.002], [-6.003, -8.57, -4.002], [-4.002, -1.308, -4.002], [-6.003, -2.857, -4.002], [-8.004, 4.406, -4.002], [-2.001, -2.857, -4.002], [-8.004, -5.714, -2.001], [-6.003, 1.308, -2.001], [-8.004, 0.0, -2.001], [-10.005, -4.406, -2.001], [-4.002, -5.714, -2.001], [-2.001, 1.308, -2.001], [-4.002, 0.0, -2.001], [-6.003, -4.406, -2.001], [0.0, 0.0, -2.001], [-2.001, -4.406, -2.001], [-8.004, -7.021, 0.0], [-6.003, 2.857, 0.0], [-8.004, -1.308, 0.0], [-10.005, -2.857, 0.0], [-4.002, -7.021, 0.0], [-6.003, -8.57, 0.0], [-4.002, -1.308, 0.0], [-6.003, -2.857, 0.0], [-8.004, 4.406, 0.0], [-2.001, -2.857, 0.0], [-8.004, -5.714, 2.001], [-6.003, 1.308, 2.001], [-8.004, 0.0, 2.001], [-10.005, -4.406, 2.001], [-4.002, -5.714, 2.001], [-2.001, 1.308, 2.001], [-4.002, 0.0, 2.001], [-6.003, -4.406, 2.001], [0.0, 0.0, 2.001], [-2.001, -4.406, 2.001], [-8.004, -7.021, 4.002], [-6.003, 2.857, 4.002], [-8.004, -1.308, 4.002], [-10.005, -2.857, 4.002], [-4.002, -7.021, 4.002], [-6.003, -8.57, 4.002], [-4.002, -1.308, 4.002], [-6.003, -2.857, 4.002], [-8.004, 4.406, 4.002], [-2.001, -2.857, 4.002], [-8.004, -5.714, 6.003], [-6.003, 1.308, 6.003], [-8.004, 0.0, 6.003], [-10.005, -4.406, 6.003], [-4.002, -5.714, 6.003], [-2.001, 1.308, 6.003], [-4.002, 0.0, 6.003], [-6.003, -4.406, 6.003], [0.0, 0.0, 6.003], [-2.001, -4.406, 6.003], [-7.96, -7.18, 7.858], [-4.005, -1.404, 7.874], [-7.98, -1.18, 7.996], [-4.072, -6.995, 8.032], [-7.955, 4.408, 8.032], [-10.014, -2.733, 7.981], [-6.088, -2.889, 7.998], [-1.938, -2.888, 8.041], [-5.996, 2.765, 8.054], [-5.948, -8.752, 8.181], [-8.486, -6.154, 9.852], [-4.278, -0.293, 9.908], [-7.733, 0.128, 9.973], [-10.016, -4.335, 9.96], [-7.782, 5.556, 10.129], [-5.748, 1.473, 10.268], [-3.979, -5.446, 10.352], [-9.545, 1.596, 10.385], [-6.553, -3.729, 10.406], [-2.028, 1.055, 10.432], [-4.686, -2.304, 11.305], [-2.014, -1.656, 11.538], [-6.753, -6.013, 11.775], [-7.365, -1.576, 11.953], [-8.768, -3.914, 11.988], [-2.879, -7.305, 12.198], [-6.315, 4.413, 12.355], [-3.706, 2.425, 12.36], [-3.726, -9.881, 12.921], [-7.233, 1.353, 12.988], [-2.401, -4.822, 13.052], [-4.741, 0.194, 13.648], [-0.798, -1.798, 13.917], [-5.073, -2.584, 14.044], [-4.82, -6.557, 13.968], [-8.167, -5.478, 14.4], [-9.075, -1.816, 14.613], [-5.914, -8.912, 14.658], [-2.557, -0.077, 15.214], [-10.376, -4.264, 15.368], [-6.799, 4.454, 15.647], [-5.27, 1.437, 15.642], [-1.823, -3.733, 15.813], [-6.999, -3.462, 15.799], [-7.581, 0.419, 15.944], [-3.18, -6.274, 16.08], [-3.77, -2.187, 16.861], [-7.525, -8.02, 16.994], [-4.149, -8.817, 16.96], [-6.27, -1.43, 17.52], [-5.157, -4.891, 17.353], [-8.83, -4.426, 17.764], [-6.684, 2.041, 18.12], [-9.482, -0.648, 18.119], [-2.896, 0.135, 18.452], [-7.686, 5.11, 18.601], [-4.253, 2.4, 19.46], [-10.812, -4.086, 20.875], [-6.892, -5.248, 20.922], [-3.672, -6.346, 20.798], [-5.838, 3.863, 21.174], [-6.3, -8.816, 21.374], [-8.698, 1.342, 20.701], [-5.143, 0.156, 20.915], [-1.273, -0.933, 21.304], [-7.911, -2.109, 20.681], [-3.977, -2.935, 19.89]]}, "structure_relaxed_in_r2scan": {"lattice_angstrom": [[-8.004, 5.714, 0.0], [-4.002, -11.427, 0.0], [2.698, 5.739, 42.724]], "species": ["Gd", "Gd", "Gd", "Gd", "Gd", "Gd", "Gd", "Gd", "Gd", "Gd", "P", "P", "Ga", "P", "P", "P", "P", "Ga", "Gd", "Gd", "Gd", "Gd", "Gd", "Gd", "Gd", "Ga", "P", "P", "P", "Ga", "Ga", "P", "Gd", "In", "Gd", "Gd", "In", "P", "In", "In", "In", "P", "P", "P", "P", "P", "P", "Ga", "Ga", "Ga", "Ga", "Ga", "In", "In", "In", "In", "In", "P", "P", "P", "P", "P", "Ga", "P", "Ga", "P", "Ga", "P", "Ga", "P", "Ga", "P", "P", "In", "P", "In", "P", "In", "P", "In", "P", "In", "Ga", "P", "Ga", "P", "Ga", "P", "Ga", "P", "Ga", "P", "P", "In", "P", "In", "P", "In", "P", "In", "P", "In", "Ga", "P", "Ga", "P", "Ga", "P", "Ga", "P", "Ga", "P", "P", "In", "P", "In", "P", "In", "P", "In", "P", "In", "Ga", "P", "Ga", "P", "Ga", "P", "Ga", "P", "Ga", "P", "P", "P", "P", "P", "P", "In", "In", "In", "In", "In", "Ga", "Ga", "Ga", "P", "Ga", "P", "Gd", "P", "Ga", "P", "P", "Gd", "In", "In", "Ga", "P", "In", "Gd", "Gd", "Gd", "In", "P", "P", "Gd", "Gd", "Gd", "Gd", "P", "Gd", "P", "Gd", "Ga", "Gd", "P", "P", "P", "P", "Gd", "Gd", "Gd", "Gd", "Gd", "Gd", "Gd", "Gd", "In", "P", "Gd", "Gd", "Gd", "Gd", "Gd", "Gd", "Gd", "Gd", "Gd", "Gd"], "cartesian_positions_angstrom": [[-9.365, -3.625, -19.496], [-7.782, 5.23, -19.19], [-5.224, -8.998, -19.319], [-5.628, -4.737, -19.298], [-8.276, -7.163, -19.018], [-7.474, 1.755, -18.772], [-3.936, 0.949, -18.524], [-6.434, -1.434, -18.575], [-2.345, -5.984, -18.474], [-2.723, -2.32, -18.657], [-9.829, -5.505, -17.424], [-8.757, -2.151, -17.32], [-5.076, -6.842, -17.463], [-1.648, 0.344, -17.049], [-4.983, -3.147, -17.114], [-9.447, 1.764, -16.736], [-5.962, 0.446, -16.559], [-5.179, 2.721, -16.616], [-11.094, -3.416, -16.215], [-7.553, -4.466, -16.163], [-7.797, 4.085, -16.02], [-3.819, -0.967, -15.511], [-3.856, -4.87, -15.343], [-8.232, -0.401, -15.195], [-6.561, -8.183, -15.292], [-1.043, 0.567, -14.528], [-5.262, 4.007, -14.573], [-8.987, -3.198, -14.142], [-6.12, -5.705, -13.947], [-2.684, -7.257, -13.897], [-1.345, -1.815, -13.46], [-3.75, -2.782, -13.414], [-10.42, -5.277, -12.847], [-1.769, -4.575, -12.748], [-6.56, -3.31, -12.605], [-6.35, 2.203, -12.642], [-2.747, 1.539, -12.56], [-7.157, -0.548, -12.416], [-7.648, -7.104, -12.245], [-4.59, -7.357, -12.115], [-4.544, -0.751, -12.057], [-7.977, 4.126, -11.586], [-10.063, -4.324, -10.192], [-2.006, -4.618, -10.182], [-6.043, -4.362, -10.082], [-1.995, 1.251, -10.059], [-5.89, 1.465, -9.959], [-7.819, 0.064, -10.004], [-8.081, -5.616, -9.905], [-4.109, -5.802, -9.935], [-8.005, 5.699, -9.845], [-4.002, 0.017, -9.664], [-1.978, -2.967, -8.147], [-9.997, -2.87, -8.076], [-6.031, -2.887, -8.026], [-6.014, -8.583, -8.062], [-6.005, 2.916, -7.957], [-7.987, -1.312, -8.035], [-7.999, -7.004, -7.986], [-4.014, -7.055, -7.945], [-8.039, 4.375, -7.916], [-3.982, -1.429, -7.865], [-8.004, -5.714, -6.003], [-6.003, 1.308, -6.003], [-8.004, 0.0, -6.003], [-10.005, -4.406, -6.003], [-4.002, -5.714, -6.003], [-2.001, 1.308, -6.003], [-4.002, 0.0, -6.003], [-6.003, -4.406, -6.003], [0.0, 0.0, -6.003], [-2.001, -4.406, -6.003], [-8.004, -7.021, -4.002], [-6.003, 2.857, -4.002], [-8.004, -1.308, -4.002], [-10.005, -2.857, -4.002], [-4.002, -7.021, -4.002], [-6.003, -8.57, -4.002], [-4.002, -1.308, -4.002], [-6.003, -2.857, -4.002], [-8.004, 4.406, -4.002], [-2.001, -2.857, -4.002], [-8.004, -5.714, -2.001], [-6.003, 1.308, -2.001], [-8.004, 0.0, -2.001], [-10.005, -4.406, -2.001], [-4.002, -5.714, -2.001], [-2.001, 1.308, -2.001], [-4.002, 0.0, -2.001], [-6.003, -4.406, -2.001], [0.0, 0.0, -2.001], [-2.001, -4.406, -2.001], [-8.004, -7.021, 0.0], [-6.003, 2.857, 0.0], [-8.004, -1.308, 0.0], [-10.005, -2.857, 0.0], [-4.002, -7.021, 0.0], [-6.003, -8.57, 0.0], [-4.002, -1.308, 0.0], [-6.003, -2.857, 0.0], [-8.004, 4.406, 0.0], [-2.001, -2.857, 0.0], [-8.004, -5.714, 2.001], [-6.003, 1.308, 2.001], [-8.004, 0.0, 2.001], [-10.005, -4.406, 2.001], [-4.002, -5.714, 2.001], [-2.001, 1.308, 2.001], [-4.002, 0.0, 2.001], [-6.003, -4.406, 2.001], [0.0, 0.0, 2.001], [-2.001, -4.406, 2.001], [-8.004, -7.021, 4.002], [-6.003, 2.857, 4.002], [-8.004, -1.308, 4.002], [-10.005, -2.857, 4.002], [-4.002, -7.021, 4.002], [-6.003, -8.57, 4.002], [-4.002, -1.308, 4.002], [-6.003, -2.857, 4.002], [-8.004, 4.406, 4.002], [-2.001, -2.857, 4.002], [-8.004, -5.714, 6.003], [-6.003, 1.308, 6.003], [-8.004, 0.0, 6.003], [-10.005, -4.406, 6.003], [-4.002, -5.714, 6.003], [-2.001, 1.308, 6.003], [-4.002, 0.0, 6.003], [-6.003, -4.406, 6.003], [0.0, 0.0, 6.003], [-2.001, -4.406, 6.003], [-7.971, -7.112, 7.92], [-3.999, -1.403, 7.883], [-7.987, -1.198, 7.987], [-4.059, -6.991, 8.024], [-7.955, 4.411, 8.026], [-10.014, -2.752, 7.99], [-6.08, -2.884, 7.978], [-1.928, -2.89, 8.046], [-5.979, 2.794, 8.04], [-5.966, -8.714, 8.17], [-8.636, -6.253, 9.989], [-4.291, -0.249, 9.889], [-7.715, 0.082, 9.989], [-10.073, -4.29, 10.012], [-7.828, 5.588, 10.104], [-5.778, 1.487, 10.235], [-3.963, -5.372, 10.306], [-9.486, 1.611, 10.408], [-6.568, -3.708, 10.38], [-2.054, 1.079, 10.373], [-4.742, -2.309, 11.297], [-2.093, -1.646, 11.499], [-6.668, -5.968, 11.735], [-7.347, -1.563, 12.003], [-8.738, -3.887, 11.98], [-2.922, -7.198, 12.221], [-6.341, 4.456, 12.266], [-3.696, 2.473, 12.268], [-3.714, -9.789, 12.846], [-7.186, 1.367, 13.033], [-2.348, -4.766, 13.024], [-4.662, 0.231, 13.625], [-0.81, -1.847, 13.859], [-5.049, -2.527, 14.111], [-4.832, -6.426, 14.053], [-8.185, -5.475, 14.353], [-9.082, -1.842, 14.655], [-5.906, -8.848, 14.574], [-2.48, -0.055, 15.219], [-10.389, -4.28, 15.36], [-6.771, 4.421, 15.535], [-5.265, 1.324, 15.692], [-1.874, -3.739, 15.802], [-6.937, -3.589, 15.834], [-7.628, 0.341, 16.007], [-3.16, -6.249, 16.156], [-3.792, -2.174, 16.899], [-7.525, -8.022, 16.915], [-4.177, -8.802, 16.948], [-6.318, -1.5, 17.597], [-5.115, -4.933, 17.558], [-8.839, -4.475, 17.8], [-6.813, 2.108, 18.065], [-9.519, -0.73, 18.254], [-2.942, 0.183, 18.421], [-7.824, 5.212, 18.393], [-4.41, 2.394, 19.28], [-11.083, -3.971, 20.801], [-6.641, -4.889, 20.972], [-3.446, -6.099, 21.057], [-5.511, 4.489, 20.696], [-6.168, -8.348, 20.604], [-8.767, 1.493, 20.686], [-5.293, 0.295, 20.776], [-1.257, -0.918, 21.236], [-8.049, -2.078, 20.84], [-3.913, -2.777, 19.993]]}}], "notes_on_the_results": {"notes": ["in cell 1 the two interfaces together are rich in the semiconductor's anions, as the search could choose among a face's endings and add atoms; a real contact with fewer to draw on could have another barrier", "in its cell the two crystals have mixed, so the interface isn't abrupt: the barrier there is that of the mixed layer found, and not of the contact's own crystal and face, and the interface energy includes the heat of that reaction, as far as this thin cell and short search let it go", "the search could add or remove atoms at the chemical potentials given, as if from a reservoir, and the interface energy includes what that gained; had the two crystals been their only source, with pure elements left over or the alloy's proportions shifted, the same cells would give −3.28 J/m², or less if those elements reacted in turn"]}, "run_times": ["structure search with the learned potential PET-MAD, 2 runs (187 to 199 atoms): 662 to 714 s each on 16 vCPUs (Intel Xeon).", "r²SCAN relaxation in our DFT code (199 atoms): 3,499 s on 60 vCPUs (Intel Xeon).", "r²SCAN single point in our DFT code (199 atoms): 1,047 s on 60 vCPUs (Intel Xeon)."]}